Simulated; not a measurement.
{"formula": "Y2CTe", "space_group": "P6_3/mmc", "property": "Bader charges", "method": {"name": "r²SCAN, with Bader's analysis of the density", "program": "our DFT code", "known_error": "In our tests on over 100 crystals, our DFT code's and VASP's mean charges of an element differed by 0.01 e in the median, and by about 0.3 e at most, in perchlorates, where our DFT code's match a calculation with all the electrons."}, "notes": ["A Bader charge is not an oxidation state: in a salt it's usually smaller, and in an alloy it also counts how the atoms share the space.", "Our own script averages the atoms' charges, and gives any maximum of the density on a bond between two like atoms of a non-metal or metalloid to those atoms.", "Electrons between the atoms, as in an electride, count as an atom's unless the density has a maximum there.", "The values leave out spin–orbit coupling."], "values": {"mean_charges_e": {"Y": 1.82, "C": -2.31, "Te": -1.32}, "mean_basin_volumes_Å3": {"Y": 15.2, "C": 22.8, "Te": 36.6}}, "structure": {"cell": {"a": 3.854, "c": 13.965}, "sites": [["Y", "4f", "1/3", "2/3", 0.5937], ["C", "2a", 0, 0, 0], ["Te", "2c", "1/3", "2/3", 0.25]], "relaxed_in": "r²SCAN", "starting_structure": "a calculated one from the Open Quantum Materials Database"}, "ground_state": {"method": "r²SCAN", "program": "our DFT code", "energy_above_hull_meV_per_atom": 0, "magnetic_order": "none"}, "run_times": {"this_property": ["Our DFT code, r²SCAN single point with Bader charges (8 atoms, 676 k-points): 16 s on 4 vCPUs (AMD EPYC)."]}}